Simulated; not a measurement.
{"formula": "Tl2MnSnTe4", "space_group": "I-42m", "property": "relaxed structure and formation energy", "method": {"name": "r²SCAN+rVV10", "program": "our DFT code", "known_error": "On compounds with a large volume per atom in our tests, it missed measured formation enthalpies by 0.06 eV per atom and volumes by 1.7% on average. Its competing phases and elements may have used one too. Put on one zero, their energies agreed within 0.13 meV per atom in nine of ten, but about one magnetic run in fifty ended in another state."}, "notes": ["A learned potential took the relaxation's first steps, and DFT finished it. No distortion of lower symmetry was looked for, except any that an order of spins or orbitals brings, so the crystal may be unstable against one.", "The values with spin–orbit coupling rest on a further run, with no atom moved and the spins started along c. All the others leave it out. In our tests on six compounds, our DFT code and VASP differed by 0.01 eV per atom on average in the coupling's effect on the formation energy.", "The hull is built from a list of measured and predicted phases of these elements, in the same method. Most of those were relaxed by a learned potential and then loosely by DFT, which in a few left the potential's cell as it was.", "In our tests the cohesive energies of 22 transition metals missed by 0.4 eV per atom on average, and a compound carries its elements' errors in proportion.", "Without spin–orbit coupling, which lowers free atoms of Tl, Pb, Bi and Po, the cohesive energy is too high.", "Our list of phases has no other structure of this formula, so none was compared.", "Its gap is called direct or indirect in the zone of the magnetic cell, which is twice as large as the crystal's primitive cell and folds its bands.", "Without a U, the gap in r²SCAN+rVV10 of a compound with moments on an open d shell can be several times too narrow.", "With spin–orbit coupling a gap in r²SCAN+rVV10 is usually too narrow, so it needn't be nearer the real one than the gap without.", "r²SCAN+rVV10 can choose the wrong magnetic order, or give one to a crystal that really has none."], "values": {"formation_energy_eV_per_atom": -0.387, "energy_above_hull_meV_per_atom": 0, "cohesive_energy_eV_per_atom": 3.09, "band_gap_eV": 0.7, "gap_is_direct": false, "least_direct_gap_eV": 0.75, "density_g_per_cm3": 7.07, "volume_Å3_per_atom": 32.06, "magnetic_order": "antiferromagnetic", "kind_of_order_is_decided_in_this_method": true, "net_moment_μB_per_formula_unit": 0.0, "formation_energy_with_spin_orbit_eV_per_atom": -0.349, "band_gap_with_spin_orbit_eV": 0.58, "dimensions_of_bonding": 3, "is_polar": false, "nearest_neighbours_Å": {"Mn–Te": 2.77, "Sn–Te": 2.78, "Tl–Tl": 3.53}, "neighbours": {"Tl": "2 Tl at 3.53 Å and 8 Te at 3.60 Å", "Mn": "4 Te at 2.77 Å [MnTe₄ tetrahedron, angles 101 to 114°]", "Sn": "4 Te at 2.78 Å [SnTe₄ tetrahedron, angles 101 to 114°]", "Te": "1 Mn at 2.77 Å, 1 Sn at 2.78 Å (Mn–Te–Sn 79°) and 4 Tl at 3.60 Å"}, "shortest_distances_of_other_pairs_Å": {"Mn–Sn": 3.53}, "lowest_mixture_of_other_formulas": [{"formula": "Tl2SnTe3", "space_group": "Pnma", "share_of_atoms": 0.75, "formation_energy_eV_per_atom": -0.316, "structure_is_from": "the Materials Project"}, {"formula": "MnTe", "space_group": "P4/nmm", "share_of_atoms": 0.25, "formation_energy_eV_per_atom": -0.568, "structure_is_from": "our own calculations"}], "energy_above_that_mixture_meV_per_atom": -9}, "measured": ["Measured at 175 K: a = 8.450 Å and c = 7.108 Å (McGuire et al., Chemistry of Materials, 2005; COD 4000662). The relaxed volume is 1.1% larger. In the measured cell, the relaxed fractional coordinates put every atom within 0.04 Å of its measured place.", "Measured: volume 31.72 Å³/atom (175 K, diffraction)."], "structure": {"cell": {"a": 8.52, "c": 7.067}, "sites": [["Tl", "4c", 0, 0.5, 0], ["Mn", "2a", 0, 0, 0], ["Sn", "2b", 0, 0, 0.5], ["Te", "8i", 0.1774, 0.1774, 0.2491]], "relaxed_in": "r²SCAN+rVV10", "before_relaxation": {"source": "a measured one from the Crystallography Open Database", "space_group": "I-42m", "cell": {"a": 8.45, "c": 7.108}, "sites": [["Tl", "4c", 0, 0.5, 0], ["Mn", "2a", 0, 0, 0], ["Sn", "2b", 0, 0, 0.5], ["Te", "8i", 0.1794, 0.1794, 0.2532]]}}, "notes_on_the_results": {"notes": ["Through its 8 Te, Tl shares faces with 2 Tl, edges with 4 Tl, 2 Mn and 2 Sn, and corners with 8 Tl, 4 Mn and 4 Sn. Through its 4 Te, Mn shares edges with 4 Tl and 2 Sn, and corners with 8 Tl. Through its 4 Te, Sn shares edges with 4 Tl and 2 Mn, and corners with 8 Tl.", "The formation energy is relative to hcp Tl, antiferromagnetic δ-Mn (lower in r²SCAN+rVV10 than its usual form), grey Sn and trigonal Te.", "The MnTe in the mixture lies 12 meV per atom below its usual form, which is in space group P6_3/mmc (COD 1537607).", "The relaxed crystal is itself among the listed phases, one from the Materials Project, and the Materials Project or the COD lists a sample in its space group.", "Spin–orbit coupling changes the gap by at most a third, and on average narrows the direct gaps by under a third of the least one, so the bands are taken not to be inverted by it."]}, "run_times": {"relaxation_and_ground_state": ["Our DFT code, r²SCAN+rVV10 single point, 7 runs (spin-polarised): from 14 s (8 atoms, 72 k-points, light settings) to 39 s (8 atoms, 6×6×6 k-mesh) on 4 vCPUs (AMD EPYC), summing to 2.6 min.", "Our DFT code, r²SCAN+rVV10 single point, 2 runs (16 atoms, spin-polarised, light settings): 13 s (48 k-points) and 16 s (64 k-points) on 16 vCPUs (AMD EPYC).", "Our DFT code, r²SCAN+rVV10 relaxation, 3 runs (spin-polarised): from 16 s (8 atoms, 4×4×4 k-mesh, 7 steps) to 40 s (16 atoms, 72 k-points, 4 steps) on 16 vCPUs, summing to 72 s.", "Our DFT code, r²SCAN+rVV10 single point with band energies, 3 runs (16 atoms, spin-polarised): from 23 s (24 k-points, bands at 12 k-points) to 64 s (72 k-points, bands at 55 k-points) on 16 vCPUs (AMD EPYC), summing to 2.3 min.", "Our DFT code, r²SCAN+rVV10+SOC single point with band energies, 2 runs (16 atoms, 24 k-points): 3.6 min (bands at 12 k-points) and 22 min (with a search for the band edges over many further k-points) on 16 vCPUs (AMD EPYC).", "Together these used 8.1 vCPU-hours."]}}